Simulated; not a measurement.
{"formula": "Eu3Pt7B2", "space_group": "R-3m", "property": "magnetic ground state among collinear orders", "method": {"name": "r²SCAN", "program": "dft", "known_error": "On compounds whose moments are Eu's in our tests, it told rightly whether a magnet has a net moment or is an antiferromagnet in 40 of 65, gave a net moment to 25 of the 51 antiferromagnets, and gave moments to all 6 that have no magnetic order. Its competing phases and elements may have used one too. Put on one zero, their energies agreed within 0.13 meV per atom in nine of ten, but about one magnetic run in fifty ended in another state."}, "notes": ["The moments are spins alone, and a site's is that within a sphere whose radius is about 0.4 of its atom's shortest bond.", "A label such as Eu1 counts that element's sites, in the structure's order.", "The values with spin–orbit coupling rest on a further run, with no atom moved and the spins started along c. All the others leave it out.", "The polarisation is averaged over about 0.1 eV.", "Eu's filled 4f levels lie too high, and can add states of one spin at the Fermi level, so the polarisation may be far too large.", "r²SCAN puts Eu's filled 4f levels too high, which narrows the gap of a compound of divalent Eu or closes it, and its volume can be 5% too small.", "r²SCAN can choose the wrong magnetic order in a metal."], "caution": "Some of these results are doubtful; see the notes after them.", "structure": {"cell": {"a": 5.549, "c": 22.975}, "sites": [["Eu", "3a", 0, 0, 0], ["Eu", "6c", 0, 0, 0.1439], ["Pt", "3b", 0, 0, 0.5], ["Pt", "18h", 0.1655, 0.8345, 0.3988], ["B", "6c", 0, 0, 0.3311]], "relaxed_in": "r²SCAN", "starting_structure": "a measured one from the Crystallography Open Database"}, "values": {"magnetic_order": "ferromagnetic", "kind_of_order_is_decided_in_this_method": true, "net_moment_μB_per_formula_unit": 20.78, "magnetisation_T": 1.19, "site_moments_μB": {"Eu1": 6.76, "Eu2": 6.82, "Pt1": -0.05}, "spin_polarisation_at_fermi_level_percent": 64, "with_spin_orbit": {"sizes_of_spin_moments_μB": {"Eu": 6.74}, "net_spin_moment_μB_per_formula_unit": 20.64}, "without_it_on_the_same_k_points": {"sizes_of_spin_moments_μB": {"Eu": 6.8}, "net_spin_moment_μB_per_formula_unit": 20.86}, "list_of_orders": [{"order": "parallel spins", "energy_meV_per_magnetic_atom": 0}, {"order": "spins opposed in half of the Eu1–Eu2 pairs at 3.31 Å and none of the Eu2–Eu2 pairs at 3.37 Å", "energy_meV_per_magnetic_atom": 9.5}, {"order": "spins opposed in none of the Eu1–Eu2 pairs at 3.31 Å and 1/3 of the Eu2–Eu2 pairs at 3.37 Å", "energy_meV_per_magnetic_atom": 14.2}, {"order": "spins opposed in all of the Eu1–Eu2 pairs at 3.31 Å and none of the Eu2–Eu2 pairs at 3.37 Å", "energy_meV_per_magnetic_atom": 19.0}]}, "ground_state": {"method": "r²SCAN", "program": "dft", "energy_above_hull_meV_per_atom": 0}, "notes_on_the_results": {"notes": ["By their coarse meshes of k-points, the list's energies can be several meV off.", "This is the lowest state found from ten collinear starts. The list's distances and energies, per Eu, are from rougher runs with fewer k-points, on the structure relaxed from parallel spins. With the two compared states relaxed and with the full k-points, the best other state lies 8.2 meV per Eu higher. The list leaves out further states, from +15.2 up.", "Spin–orbit coupling takes the ground state's density of states at the Fermi level from 0.56 to 1.15 per eV per atom. So large a change may come from a sharp peak, and is then unreliable."]}}